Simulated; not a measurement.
{"property": "core-level binding energies and their shifts (XPS)", "surface": "Ir(111), with a quarter layer of O in fcc hollows (2×2)", "species": "Ti(NMe2)4 (tetrakis(dimethylamido)titanium), adsorbed whole. Its Ti is bonded to 1 O of the surface; 2 of its N are each bonded to 1 Ir of the surface.", "structure_from": "r²SCAN+rVV10 in our DFT code relaxed it, after a search with a learned potential. It's the lowest structure found in which the adsorbate stays whole, and its reactions, which may lead lower, weren't searched for. In that functional it lies at -3.12 eV from the clean slab and the free adsorbate.", "series": ["Core levels after adsorption of compounds of Ti on Ir(111), with a quarter layer of O in fcc hollows (2×2), changing the ligands", "Core levels after adsorption of the compounds M(NMe2)4 on Ir(111), with a quarter layer of O in fcc hollows (2×2), changing the central atom M", "Core levels after adsorption of Ti(NMe2)4 on metals with adsorbed O, changing the metal, with its usual cover of O"], "slab": "The slab was cut from the bulk crystal, with 4 atomic layers. The lowest 2 are held at the bulk's places. Here its cell has 64 Ir, 4 O, Ti, 8 C, 4 N and 24 H in all, on 1.02 nm², which makes 0.98 of the added species per nm².", "definition": "A binding energy is the energy that takes one electron out of that atom's core shell, with the other electrons relaxed and the nuclei held, as in the main line of an X-ray photoelectron spectrum (XPS). It counts from the Fermi level. For a shift from a gas, the clean face's work function is added. A shift is this line less the other, so that a positive one is a higher binding energy. Its initial-state part is the change in the depth of the shell's Kohn–Sham level without a hole, and its final-state part is the rest, which is negative where the hole is better screened. Satellites, multiplets and vibrations are left out.", "method": "Plane-wave PAW DFT in VASP 6.6.1, in r²SCAN, RPBE and PBEsol, all on that one structure, with a cutoff of 450 eV, real-space projectors, Gaussian smearing of 0.15 eV, a shifted 3×3 mesh, and the Coulomb kernel cut off across the vacuum. The PAW files are Ir, O, Ti_sv, C, N_GW and H. Each energy is the difference of two self-consistent total energies, with and without the hole (ΔSCF). The hole is spherical and has no spin, and the rest of the core is frozen. The runs have no spin. The electron goes to the Fermi level. Our own classical correction, for a charge and its mirror image with the calculated dipole, takes out the repulsion of the hole's periodic images. Charges are Bader's, from critic2, and count the hole's own. They're only a rough guide to a shift, since a hole makes its atom's basin swell, and the border between two atoms of one element moves easily. So a species' gain of Bader electrons overstates what the hole draws from the slab, most of all where its atom is bonded to the surface. A bond here is a distance within about 0.4 Å of the sum of two covalent radii.", "scale": "The calculation gives only differences, so each functional is made to match one measured line of each element, which no shift depends on: Ti 2p3/2 at 453.8 eV from the Fermi level in titanium (as given by the X-Ray Data Booklet); N 1s at 405.52 eV in NH3 gas (as given by Jana and Herbert, 2023); C 1s at 290.84 eV in CH4 gas (as given by Wang and Chong, 2025); Ir 4f7/2 at 60.8 eV from the Fermi level in iridium (as given by the X-Ray Data Booklet); O 1s at 539.9 eV in H2O gas (as given by Ozaki et al., 2016).", "known_errors": "Our lab check was on faces of metals, clean and with atoms or small molecules. r²SCAN missed 19 measured shifts of the substrate's own top atoms by 0.07 eV on average, or 20% of their mean size (RPBE by 0.06 eV and PBEsol by 0.06 eV), and by 0.1 at most, and had the right sign in 15 of the 15 of 0.2 eV or more. It missed 34 binding energies by 0.20 eV on average, or 0.05% (RPBE by 0.26 eV and PBEsol by 0.27 eV), and by 0.7 at most. In a change of those from one species or surface to another it missed by 0.29 eV, or 23% of the changes' mean size. That met our own marks. It had no case like this one, with such a species on this sort of substrate, so these values' errors may be larger. A transition metal's own line in a compound is less sure: r²SCAN missed 6 measured shifts of Ti, Cr, Fe and Co between gases by 0.45 eV on average, or 18% (HSE06 by 0.30 eV). The scale of Ti is set in a metallic crystal, and carries over to other materials less well. On such scales r²SCAN's binding energies of gases were off from measurements by -0.1 to +0.1 eV for Sn, -1.2 to -0.3 eV for Ti, -1.1 to -0.3 eV for Cr, +0.3 to +0.4 eV for Fe and +0.2 to +0.9 eV for Co (at most 0.3%), and no other element was tested. A distance between such a line and another element's has that error too, and shifts between like compounds should be surer. On the molecules by which we chose the PAW files, r²SCAN's shifts differed on average from those of all-electron PySCF, whose whole core relaxes, by 0.09 eV for Ti (3%; 3 molecules; 0.10 eV in the final-state part alone), 0.04 eV for N (1%; 8 molecules; 0.02 eV in the final-state part alone), 0.05 eV for C (1%; 10 molecules; 0.03 eV in the final-state part alone) and 0.03 eV for O (2%; 8 molecules; 0.05 eV in the final-state part alone). No all-electron calculation has tested the frozen core of Ir. In tests on Al, Cu or Ru, a line moved by 0.02 eV on average and 0.07 at most with the holes twice as far apart, at the same coverage (6 holes, in PBEsol); by 0.01 eV on average and 0.02 at most with a finer k-mesh (6 holes, in PBEsol); by 0.04 eV on average and 0.14 at most with a cutoff of 600 eV and exact projectors (6 holes, in r²SCAN). At the top of a tall species the holes' distance moved one by 0.11 eV. No thicker slab of a metal was tested. No shift of a surface species from a free molecule was checked against measurements, and such a one also has the error of the face's vacuum level. The lines are for this coverage, and include the field of the species in the other cells. In three PBEsol tests outside metals, a quarter of the coverage moved a line by 0.14 to 0.37 eV, or 14 to 27% of the species' change to the vacuum level. A line also depends on its structure: bonds 0.02 Å shorter moved one molecule's Hf 4f by 0.22 eV.", "doubts_on_the_structure": ["It counts as whole, but has 2 Ti–N bonds stretched by over 18%, and so has gone part of the way to a reaction."], "substrate": {"about": "Its own lines are of a hole in a supercell of 64 atoms of the bulk crystal, at the slab's calculated lattice. The scales' crystals have lattices of their own, so even a pure metal's line can differ a little from the one that sets its scale.", "binding_energy_eV": {"Ir 4f7/2": {"r²SCAN": 60.81, "RPBE": 60.81, "PBEsol": 60.81}}, "clean_face's_work_function_eV": {"r²SCAN": 5.71, "RPBE": 5.47, "PBEsol": 5.73}, "work_function_with_the_species_in_r²SCAN_eV": 3.95}, "lines": [{"line": "Ti 2p3/2", "atom": "Ti1", "which_is": "Ti in Ti(NMe2)4, bonded to 4 N, and to O of the surface", "atoms_like_it_with_itself": 1, "bond_lengths_ang": {"N": [1.92, 1.93, 2.32, 2.34], "surface O": [2.05]}, "height_over_the_clean_face's_outermost_heavy_atom_ang": 1.5, "doubt": "So cases with and without spin compare poorly.", "binding_energy_eV": {"RPBE": 455.18, "PBEsol": 455.09}, "shifts": [{"from": "free Ti(NMe2)4's Ti bonded to 4 N", "eV": {"RPBE": 0.26, "PBEsol": 0.52}, "initial-state_part_in_r²SCAN_eV": 2.95, "final-state_part_in_r²SCAN_eV": -2.52}], "in_r²SCAN": {"bader_charge_without_and_with_the_hole_e": [2.02, 1.69], "species'_gain_of_bader_electrons_with_the_hole": 0.99, "correction_for_the_hole's_images_already_included_eV": -0.01}}, {"line": "N 1s", "atom": "N2", "which_is": "N in Ti(NMe2)4, bonded to 2 C and Ti, and to Ir of the surface", "atoms_like_it_with_itself": 2, "bond_lengths_ang": {"C": [1.47, 1.48], "Ti": [2.34], "surface Ir": [2.17]}, "height_over_the_clean_face's_outermost_heavy_atom_ang": 1.1, "binding_energy_eV": {"r²SCAN": 397.68, "RPBE": 397.78, "PBEsol": 397.94}, "shifts": [{"from": "free Ti(NMe2)4's N bonded to 2 C and Ti", "eV": {"r²SCAN": 0.55, "RPBE": 0.48, "PBEsol": 0.68}, "initial-state_part_in_r²SCAN_eV": 2.96, "final-state_part_in_r²SCAN_eV": -2.41}], "in_r²SCAN": {"bader_charge_without_and_with_the_hole_e": [-1.1, -1.13], "species'_gain_of_bader_electrons_with_the_hole": 0.67, "correction_for_the_hole's_images_already_included_eV": -0.02}}, {"line": "C 1s", "atom": "C3", "which_is": "C in Ti(NMe2)4, bonded to 3 H and N", "atoms_like_it_with_itself": 8, "bond_lengths_ang": {"H": [1.08, 1.1, 1.1], "N": [1.47]}, "height_over_the_clean_face's_outermost_heavy_atom_ang": 1.9, "binding_energy_eV": {"r²SCAN": 284.52, "RPBE": 284.59, "PBEsol": 284.54}, "shifts": [{"from": "free Ti(NMe2)4's C bonded to 3 H and N (the mean of 8 such atoms, at 290.83 eV in r²SCAN, which lie from 290.77 to 290.88)", "eV": {"r²SCAN": -0.6, "RPBE": -0.69, "PBEsol": -0.52}, "initial-state_part_in_r²SCAN_eV": 1.32, "final-state_part_in_r²SCAN_eV": -1.92}], "in_r²SCAN": {"bader_charge_without_and_with_the_hole_e": [0.28, -0.81], "species'_gain_of_bader_electrons_with_the_hole": 0.54, "range_of_the_like_atoms'_initial-state_shifts_from_this_one_eV": [-0.07, 0.62], "correction_for_the_hole's_images_already_included_eV": -0.04}}, {"line": "N 1s", "atom": "N4", "which_is": "N in Ti(NMe2)4, bonded to 2 C and Ti", "atoms_like_it_with_itself": 2, "bond_lengths_ang": {"C": [1.45, 1.45], "Ti": [1.93]}, "height_over_the_clean_face's_outermost_heavy_atom_ang": 2.6, "binding_energy_eV": {"r²SCAN": 397.46, "RPBE": 397.51, "PBEsol": 397.66}, "shifts": [{"from": "free Ti(NMe2)4's N bonded to 2 C and Ti", "eV": {"r²SCAN": 0.33, "RPBE": 0.21, "PBEsol": 0.4}, "initial-state_part_in_r²SCAN_eV": 2.12, "final-state_part_in_r²SCAN_eV": -1.79}], "in_r²SCAN": {"bader_charge_without_and_with_the_hole_e": [-1.23, -1.18], "species'_gain_of_bader_electrons_with_the_hole": 0.66, "range_of_the_like_atoms'_initial-state_shifts_from_this_one_eV": [0.0, 0.13], "correction_for_the_hole's_images_already_included_eV": -0.08}}, {"line": "Ir 4f7/2", "atom": "Ir5", "which_is": "surface Ir bonded to 9 Ir, and to N of the species", "atoms_like_it_with_itself": 2, "bond_lengths_ang": {"Ir": "2.67 to 2.85", "species N": [2.18]}, "height_over_the_clean_face's_outermost_heavy_atom_ang": -1.0, "binding_energy_eV": {"r²SCAN": 60.45, "RPBE": 60.46, "PBEsol": 60.47}, "shifts": [{"from": "the substrate's own line", "eV": {"r²SCAN": -0.36, "RPBE": -0.35, "PBEsol": -0.34}, "initial-state_part_in_r²SCAN_eV": -0.47, "final-state_part_in_r²SCAN_eV": 0.11}], "in_r²SCAN": {"bader_charge_without_and_with_the_hole_e": [0.16, -0.01], "correction_for_the_hole's_images_already_included_eV": 0.0}}, {"line": "O 1s", "atom": "O6", "which_is": "surface O bonded to 3 Ir, and to Ti of the species", "atoms_like_it_with_itself": 1, "bond_lengths_ang": {"Ir": [2.1, 2.1, 2.1], "species Ti": [2.05]}, "height_over_the_clean_face's_outermost_heavy_atom_ang": 0.1, "binding_energy_eV": {"r²SCAN": 530.48, "RPBE": 530.58, "PBEsol": 530.82}, "in_r²SCAN": {"bader_charge_without_and_with_the_hole_e": [-0.97, -0.71], "correction_for_the_hole's_images_already_included_eV": 0.0}}], "agreement_of_the_functionals": {"shifts_whose_sign_they_agree_on": 5, "shifts_whose_sign_they_disagree_on": 0, "their_mean_span": "0.17 eV, or 37% of the shifts' mean size"}, "clean_face's_top_atoms'_binding_energies_in_r²SCAN_eV": ["O bonded to 3 Ir, 0.0 Å deep: 530.22", "Ir bonded to O and 9 Ir, 1.2 Å deep: 60.71", "Ir bonded to 9 Ir, 1.3 Å deep: 60.08", "Ir bonded to 12 Ir, 3.4 Å deep: 60.88"], "structure": {"about": "In Å, with z along the outward normal. The atoms with lines are numbered, and the rest of the species and the slab's nearest atoms follow.", "cell_ang": [[10.844, 0.0, 0.0], [-5.422, 9.391, 0.0], [0.0, 0.0, 23.0]], "atoms": ["Ti1 0.00 0.00 0.00", "N2 1.07 -2.03 -0.44", "C3 -0.62 3.08 0.35", "N4 1.44 0.68 1.08", "Ir5 -1.24 2.36 -2.55", "O6 -1.24 -0.71 -1.46", "C -1.27 -0.11 2.68", "N -1.24 -0.62 1.32", "C -2.40 -1.48 1.11", "H -2.27 0.27 2.92", "H -1.05 -0.90 3.41", "H -0.56 0.70 2.82", "H -2.37 -2.34 1.79", "H -2.45 -1.85 0.09", "H -3.33 -0.92 1.32", "N -1.18 1.95 -0.42", "C -2.54 1.76 0.14", "H -0.63 2.82 1.41", "H 0.39 3.30 0.04", "H -1.23 3.98 0.21", "H -3.03 0.89 -0.28", "H -3.16 2.64 -0.03", "H -2.46 1.62 1.23", "C 1.82 0.14 2.37", "C 2.43 1.68 0.69", "H 1.20 -0.70 2.66", "H 1.74 0.92 3.15", "H 2.87 -0.19 2.36", "H 2.18 2.13 -0.27", "H 2.49 2.48 1.44", "H 3.43 1.22 0.59", "C 2.35 -2.16 0.28", "C 0.23 -3.09 0.15", "H 2.16 -2.20 1.36", "H 2.86 -3.09 0.00", "H 3.01 -1.32 0.06", "H 0.09 -2.89 1.21", "H -0.76 -3.13 -0.32", "H 0.69 -4.08 0.04", "O -3.93 -5.36 -1.50", "O -6.63 -0.68 -1.49", "Ir -2.68 0.09 -2.77", "Ir -1.28 -2.35 -2.77", "Ir 0.19 0.12 -2.75", "O -3.98 3.98 -1.50", "Ir 1.40 -2.26 -2.57", "Ir 1.48 2.39 -2.74", "Ir -3.98 2.37 -2.74", "Ir 0.05 4.80 -2.72", "Ir -2.56 4.80 -2.70", "Ir -1.25 0.86 -4.95", "Ir 0.09 3.20 -4.93", "Ir -2.59 3.20 -4.93", "Ir 0.05 -4.61 -2.75", "Ir -1.26 7.07 -2.71", "Ir 2.80 0.11 -2.73", "Ir -1.25 -6.97 -2.79", "Ir -3.97 -2.28 -2.79", "Ir -2.55 -4.60 -2.73", "Ir -5.27 0.10 -2.73"]}, "run_times": ["the ground state of a slab in VASP, in PBEsol and then RPBE and then r²SCAN (105 atoms): 2,092 s on 16 vCPUs (AMD EPYC).", "a core hole of a slab in VASP, in PBEsol and then RPBE and then r²SCAN, 6 runs (105 atoms): 1,052 to 3,536 s each on 16 vCPUs (AMD EPYC, Intel Xeon)."]}